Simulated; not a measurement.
{"formula": "Rb3AcPu2Te6", "space_group": "C2/m", "property": "effective masses", "method": {"name": "r²SCAN+rVV10 without spin–orbit coupling or phonons, as the bare bands' conductivity masses, averaged over each edge's carriers at 300 K", "program": "The DFT code and BoltzTraP2 26.3.1", "known_error": "We have no test on magnets or on bands as narrow as its electrons', whose masses depend strongly on the functional, and whose real carriers often hop as small polarons."}, "notes": ["A carrier's mass is the harmonic mean over directions.", "The distance to the next band is the least at one k-point, among the states within 0.1 eV of the edge.", "A density-of-states mass is that of one band with both spins which would hold as many carriers.", "The moments are held in their order, which a real crystal may have lost at 300 K. Another order, even of nearly the same energy, can halve or double a heavy mass.", "Values are capped at 50 mₑ. A heavier mass is only rough, and the interpolation's noise can make it far too light.", "In reality an actinide's 5f bands are much changed by spin–orbit coupling and by correlation, which are left out, so the figures for any edge that is made of them are only a rough guide.", "Coordinates of k are in the reciprocal axes of the conventional cell.", "The remaining notes are on the crystal's structure and ground state.", "A partly filled 5f shell has several states in r²SCAN, and a calculation can end in one that is up to 0.1 eV per atom above the lowest, with another gap and another ranking of the magnetic orders.", "r²SCAN+rVV10 can choose the wrong magnetic order, or give one to a crystal that really has none."], "caution": "Some of these results are doubtful; see the notes after them.", "values": {"electron_mass_mₑ": 12, "electron_masses_by_direction_mₑ": {"along a": 7.5, "along b": 8.4, "normal to the ab plane": "over 50"}, "electron_density_of_states_mass_mₑ": 9.3, "effective_density_of_conduction_states_at_300_K_per_cm3": 7.1e+20, "conduction_bottom_at": "Γ", "distance_to_the_next_conduction_band_of_its_spin_eV": 0.0, "distance_to_the_conduction_bottom_of_the_other_spin_eV": 1.1, "hole_mass_mₑ": 0.52, "hole_masses_by_direction_mₑ": {"at 6° from a": 0.24, "along b": 0.8, "at 6° from the normal to the ab plane": 2.6}, "hole_density_of_states_mass_mₑ": 0.45, "effective_density_of_valence_states_at_300_K_per_cm3": 7.5e+18, "valence_top_at": "Γ", "distance_to_the_next_valence_band_of_its_spin_eV": 0.26, "distance_to_the_valence_top_of_the_other_spin_eV": 0.75}, "structure": {"cell": {"a": 8.168, "b": 14.03, "c": 8.819, "beta": 107.91}, "sites": [["Rb", "2a", 0, 0, 0], ["Rb", "4g", 0, 0.3371, 0], ["Ac", "2d", 0, 0.5, 0.5], ["Pu", "4h", 0, 0.167, 0.5], ["Te", "4i", 0.2227, 0, 0.7068], ["Te", "8j", 0.2425, 0.3266, 0.7086]], "relaxed_in": "r²SCAN+rVV10", "starting_structure": "a calculated one from the Alexandria database"}, "ground_state": {"method": "r²SCAN+rVV10", "program": "dft", "energy_above_hull_meV_per_atom": 4, "magnetic_order": "ferromagnetic"}, "notes_on_the_results": {"notes": ["Electrons, whose edge lies at Γ: 7.54 mₑ along a, 8.39 along b and 230 normal to the ab plane, with a harmonic mean of 11.7. Their density-of-states mass, that of one band with both spins which would hold as many carriers as all their valleys do, is 9.26 mₑ. At the edge's own wavevector, the next band of its spin lies 0.01 eV higher. Among the states within 0.1 eV of the edge, that vertical distance falls to zero. The other spin's edge lies about 1.10 eV higher.", "HSE06 puts the conduction bottom at zone-boundary point k = (0, 1, 0), so the electrons' masses may differ from these.", "The gap of these bands, 0.47 eV, is well under HSE06's, 1.76, so a light band's mass is probably too light.", "The remaining notes are on the crystal's structure and ground state.", "The ground state's moments on plutonium are the spins alone, without the orbital moments that spin–orbit coupling brings. The real moments on plutonium, and their order, may be quite different, or they may vanish.", "The gap depends on the magnetic order: on the k-points of the final runs in r²SCAN+rVV10, an order with opposed spins at +2.7 meV per Pu has a gap about 0.4 eV wider than the given order's.", "In r²SCAN+rVV10, a gap as narrow as this crystal's is often half the real one, or less."]}, "run_times": {"this_property": ["r²SCAN+rVV10 single point with band energies, 6 runs (12 atoms, 100 k-points, spin-polarised): from 2.7 min (bands at 39 k-points) to 5.0 min (bands at 320 k-points) on 16 vCPUs (Intel Xeon), summing to 24 min.", "BoltzTraP2, band interpolation and Boltzmann transport (12 atoms, 8 bands, 497 irreducible k-points): 35 s on 4 vCPUs (AMD EPYC).", "Together these used 6.5 vCPU-hours."]}}